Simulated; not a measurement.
{"material": "amorphous Ta₀.₉Sn₀.₁O₂.₄₅ on GaN", "family": "amorphous insulators on GaN and silicon carbide", "design": {"channel": "GaN", "host": "Ta", "guest": "Sn", "share": 0.1, "nitrogen": 0}, "what": "one cell of amorphous Ta₀.₉Sn₀.₁O₂.₄₅", "formula": "Sn3Ta26O71", "method": "Quenched from the melt with the learned potential PET-MAD, which also gave the vibrations, and relaxed with its cell in r²SCAN (our DFT code). The gap with vibrations is from one snapshot, so its difference from the gap at rest is noisy. A gap is at Γ. It passes over one filled level for every 20 anions, and up to as many empty ones that are spread over fewer than ten atoms. The optical permittivity is from r²SCAN in VASP.", "check_against_measurements": {"summary": "Barriers for holes were compared with 18 photoemission values from three groups, mostly of simple oxides on GaN. A change of insulator within one group's values was 0.63 eV off, against 1.03 eV for predicting no change, but among the metal oxides alone it was hardly better than predicting no change. Barriers for electrons failed the same check (1.6 eV off, no better than no change), and oxynitrides, the interface's own dipole and the other properties are unchecked.", "properties": {"barrier for holes": {"bar": "missed, with an error in a change of 0.63 eV, where 0.5 was allowed and predicting no change gives 1.03", "least_change_taken_as_resolved": "0.65 eV"}}, "failed": {"barrier for electrons": "an error in a change of 1.63 eV, against a bar of 0.50 and 1.60 for predicting no change"}}, "known_limit": "Against 12 measured cases on GaN and SiC, ten of this method's conduction edges were within about 0.8 eV, as often high as low. MgO's was about 3 eV too low, and that of an oxide of Al and Ti 1.5 eV too high. So a change in the barrier for electrons between insulators was no better than predicting none.", "caveats": ["By our own rule, a cell is partly crystallised if its cations' strongest Bragg peak is over half a perfect crystal's. Glassy ones have 0.15 to 0.4 of it, and some lie between.", "The hybrid's gaps of these glasses can miss those of real films by about 2 eV either way. Silica's is 9.9 eV against a measured 8.9 (Afanas'ev and Stesmans, 2000), and MgO's barriers on GaN are 2.3 eV for holes and 0.1 for electrons, against a measured 1.2 and 2.8 (Supardan and colleagues, 2019)."], "quench_ps": 13.8, "partly_crystallised": false, "density_g_cm3": 6.458, "optical_permittivity_zz": 3.574, "gap_ev": {"r2scan": 3.85, "hse06": 4.948, "dielectric_dependent_pbe0": 6.006, "dielectric_dependent_pbe0_with_vibrations": 5.762}, "cations": {"Sn": {"anions_around": 5.333, "median_bond_angstrom": 1.998}, "Ta": {"anions_around": 5.538, "median_bond_angstrom": 1.937}}, "largest_force_left_ev_angstrom": 0.044, "structure_from_learned_potential": {"lattice_angstrom": [[11.714, 0.0, 0.0], [0.0, 11.714, 0.0], [0.0, 0.0, 11.714]], "sites_fractional": [["O", 0.7438, 0.7351, 0.7643], ["O", 0.2105, 0.1316, 0.0018], ["O", 0.0948, 0.6687, 0.0159], ["Sn", 0.3824, 0.6813, 0.658], ["Ta", 0.1851, 0.4663, 0.5623], ["O", 0.1597, 0.8965, 0.9372], ["O", 0.4646, 0.4772, 0.9738], ["Ta", 0.5768, 0.1679, 0.1281], ["O", 0.2965, 0.9838, 0.1681], ["O", 0.1031, 0.864, 0.2003], ["Ta", 0.2736, 0.8331, 0.2158], ["O", 0.2142, 0.1628, 0.7435], ["O", 0.1895, 0.3004, 0.5206], ["Ta", 0.2627, 0.1424, 0.1517], ["O", 0.876, 0.0006, 0.593], ["O", 0.575, 0.2626, 0.5296], ["O", 0.7464, 0.1668, 0.7053], ["O", 0.7666, 0.0921, 0.4189], ["O", 0.4166, 0.1745, 0.1703], ["O", 0.958, 0.2397, 0.3948], ["Ta", 0.1918, 0.7449, 0.8888], ["Ta", 0.7342, 0.9737, 0.0262], ["O", 0.9186, 0.8924, 0.7883], ["O", 0.8998, 0.7105, 0.6008], ["O", 0.8916, 0.6493, 0.9001], ["O", 0.2988, 0.5368, 0.6507], ["O", 0.2637, 0.7768, 0.5559], ["O", 0.0638, 0.8586, 0.5258], ["Ta", 0.3968, 0.6127, 0.0357], ["O", 0.2783, 0.4714, 0.4275], ["Ta", 0.9512, 0.8688, 0.2393], ["O", 0.852, 0.5609, 0.4008], ["Ta", 0.1158, 0.244, 0.6512], ["O", 0.3159, 0.7916, 0.7815], ["Sn", 0.3963, 0.5618, 0.3556], ["Ta", 0.1331, 0.7388, 0.4371], ["Ta", 0.6149, 0.7188, 0.8593], ["O", 0.7447, 0.1952, 0.121], ["O", 0.2283, 0.692, 0.3129], ["Ta", 0.8238, 0.7081, 0.4577], ["O", 0.5189, 0.0839, 0.704], ["O", 0.5446, 0.9467, 0.4319], ["Ta", 0.1834, 0.9565, 0.568], ["Ta", 0.1725, 0.0462, 0.8646], ["Ta", 0.0759, 0.278, 0.2544], ["Ta", 0.9117, 0.4113, 0.4274], ["O", 0.663, 0.5612, 0.9038], ["O", 0.3009, 0.755, 0.081], ["O", 0.5166, 0.7048, 0.0008], ["O", 0.9637, 0.9916, 0.3537], ["O", 0.864, 0.9547, 0.1312], ["O", 0.6498, 0.0054, 0.2086], ["O", 0.3393, 0.0098, 0.8419], ["O", 0.4001, 0.5652, 0.1906], ["O", 0.7635, 0.3788, 0.2679], ["O", 0.5812, 0.3361, 0.783], ["O", 0.9851, 0.7479, 0.3589], ["Ta", 0.825, 0.3363, 0.1253], ["Ta", 0.9078, 0.7431, 0.7599], ["O", 0.2056, 0.3062, 0.1676], ["O", 0.8953, 0.7323, 0.1519], ["Ta", 0.6363, 0.3372, 0.3904], ["O", 0.1044, 0.0895, 0.5209], ["O", 0.3486, 0.9836, 0.5758], ["O", 0.5948, 0.2222, 0.2919], ["O", 0.1103, 0.6079, 0.5177], ["O", 0.473, 0.8251, 0.6141], ["O", 0.7521, 0.3761, 0.987], ["O", 0.9184, 0.4797, 0.0967], ["O", 0.6804, 0.7007, 0.4943], ["O", 0.5364, 0.4572, 0.3753], ["O", 0.0041, 0.4294, 0.5477], ["O", 0.5434, 0.8702, 0.823], ["O", 0.1503, 0.9532, 0.7194], ["O", 0.7873, 0.8471, 0.3511], ["O", 0.4322, 0.6796, 0.4714], ["O", 0.96, 0.193, 0.6403], ["O", 0.4178, 0.8165, 0.295], ["Ta", 0.4343, 0.9429, 0.737], ["Ta", 0.6036, 0.2138, 0.6787], ["O", 0.5868, 0.0527, 0.0159], ["O", 0.7693, 0.3558, 0.4865], ["O", 0.2479, 0.9, 0.3959], ["O", 0.9672, 0.2558, 0.141], ["Ta", 0.6044, 0.4141, 0.9251], ["O", 0.5584, 0.2915, 0.0325], ["Ta", 0.4038, 0.8526, 0.4575], ["Ta", 0.6832, 0.9729, 0.3576], ["O", 0.2859, 0.6115, 0.9174], ["Sn", 0.8846, 0.0637, 0.7547], ["O", 0.0216, 0.0995, 0.8501], ["O", 0.7059, 0.8297, 0.9781], ["O", 0.7935, 0.0461, 0.9017], ["O", 0.0771, 0.7114, 0.7851], ["Ta", 0.9351, 0.0906, 0.4754], ["O", 0.136, 0.3895, 0.7101], ["O", 0.1502, 0.1313, 0.2732], ["O", 0.5122, 0.6455, 0.7609], ["Ta", 0.9475, 0.628, 0.0454], ["O", 0.0313, 0.4236, 0.3104]]}, "structure_after_r2scan": {"lattice_angstrom": [[11.883, 0.089, -0.126], [0.089, 11.783, -0.089], [-0.126, -0.089, 11.382]], "sites_fractional": [["O", 0.7395, 0.7397, 0.7754], ["O", 0.2151, 0.1313, 0.9817], ["O", 0.0835, 0.6562, 0.0317], ["Sn", 0.3802, 0.6889, 0.6655], ["Ta", 0.2028, 0.4615, 0.5475], ["O", 0.1545, 0.8936, 0.9417], ["O", 0.4715, 0.4823, 0.9704], ["Ta", 0.5762, 0.1857, 0.1338], ["O", 0.2985, 0.983, 0.1579], ["O", 0.0953, 0.8666, 0.1978], ["Ta", 0.2634, 0.8401, 0.2152], ["O", 0.1921, 0.1209, 0.679], ["O", 0.1694, 0.2902, 0.4415], ["Ta", 0.2621, 0.1411, 0.136], ["O", 0.8758, 0.9933, 0.5963], ["O", 0.5766, 0.2761, 0.5359], ["O", 0.7588, 0.1752, 0.702], ["O", 0.7544, 0.0862, 0.4231], ["O", 0.4164, 0.1761, 0.154], ["O", 0.9477, 0.2356, 0.4038], ["Ta", 0.1838, 0.7306, 0.9068], ["Ta", 0.7288, 0.9946, 0.0281], ["O", 0.915, 0.8925, 0.8058], ["O", 0.9018, 0.7255, 0.6018], ["O", 0.8872, 0.6361, 0.8987], ["O", 0.3011, 0.5435, 0.6429], ["O", 0.262, 0.7865, 0.5498], ["O", 0.0729, 0.8758, 0.5064], ["Ta", 0.3941, 0.6075, 0.0358], ["O", 0.2983, 0.4659, 0.4174], ["Ta", 0.9443, 0.8657, 0.233], ["O", 0.8517, 0.5554, 0.4252], ["Ta", 0.1087, 0.2312, 0.5897], ["O", 0.2972, 0.7613, 0.7981], ["Sn", 0.416, 0.5641, 0.361], ["Ta", 0.1188, 0.733, 0.4475], ["Ta", 0.6107, 0.7302, 0.8714], ["O", 0.7508, 0.1853, 0.1266], ["O", 0.2087, 0.7087, 0.3195], ["Ta", 0.8196, 0.7095, 0.4583], ["O", 0.5323, 0.1036, 0.7141], ["O", 0.541, 0.9406, 0.4282], ["Ta", 0.1903, 0.9719, 0.567], ["Ta", 0.1682, 0.0238, 0.8509], ["Ta", 0.0996, 0.2779, 0.2776], ["Ta", 0.9142, 0.4056, 0.4397], ["O", 0.6695, 0.5763, 0.9343], ["O", 0.2864, 0.7532, 0.0782], ["O", 0.503, 0.7117, 0.0042], ["O", 0.9464, 0.9867, 0.3481], ["O", 0.8597, 0.9587, 0.1282], ["O", 0.6392, 0.0088, 0.2018], ["O", 0.3357, 0.0092, 0.8265], ["O", 0.397, 0.5618, 0.1938], ["O", 0.7754, 0.3692, 0.2831], ["O", 0.5983, 0.3518, 0.7931], ["O", 0.9747, 0.7442, 0.3602], ["Ta", 0.8357, 0.3232, 0.1334], ["Ta", 0.902, 0.745, 0.7693], ["O", 0.2176, 0.3057, 0.1803], ["O", 0.8809, 0.7332, 0.1478], ["Ta", 0.6477, 0.3419, 0.3979], ["O", 0.0954, 0.0871, 0.4877], ["O", 0.355, 0.9938, 0.5765], ["O", 0.5975, 0.2224, 0.3032], ["O", 0.1083, 0.5955, 0.5246], ["O", 0.4654, 0.8325, 0.6229], ["O", 0.7672, 0.3637, 0.9826], ["O", 0.9061, 0.4767, 0.1109], ["O", 0.6796, 0.7094, 0.4988], ["O", 0.5561, 0.4686, 0.3785], ["O", 0.0224, 0.4002, 0.5625], ["O", 0.5378, 0.8775, 0.828], ["O", 0.1467, 0.923, 0.7141], ["O", 0.7775, 0.8431, 0.344], ["O", 0.4346, 0.6807, 0.4824], ["O", 0.9624, 0.1849, 0.6316], ["O", 0.407, 0.7985, 0.2934], ["Ta", 0.4496, 0.9674, 0.7307], ["Ta", 0.6185, 0.23, 0.686], ["O", 0.5882, 0.0845, 0.0041], ["O", 0.7742, 0.3533, 0.5056], ["O", 0.2662, 0.9273, 0.3904], ["O", 0.9772, 0.2587, 0.1559], ["Ta", 0.6224, 0.4275, 0.941], ["O", 0.5787, 0.3307, 0.0754], ["Ta", 0.4007, 0.8552, 0.4556], ["Ta", 0.675, 0.9677, 0.3526], ["O", 0.27, 0.589, 0.9328], ["Sn", 0.8871, 0.0624, 0.7578], ["O", 0.0269, 0.096, 0.8469], ["O", 0.6926, 0.8498, 0.9852], ["O", 0.7929, 0.0579, 0.9003], ["O", 0.0653, 0.7065, 0.799], ["Ta", 0.9184, 0.0863, 0.4721], ["O", 0.2064, 0.3433, 0.6604], ["O", 0.1434, 0.1221, 0.2489], ["O", 0.5161, 0.6523, 0.7644], ["Ta", 0.9371, 0.6182, 0.0513], ["O", 0.0208, 0.4217, 0.3189]]}, "run_times": ["r²SCAN and HSE06 on the channel's crystal in our DFT code (4 atoms): 11 s on 16 vCPUs (Intel Xeon).", "melt, quench and vibrations of the glass with PET-MAD, 6 runs (100 atoms): 911 to 2,819 s each on 4 vCPUs (AMD EPYC, Intel Xeon).", "r²SCAN relaxation of the glass in our DFT code, 6 runs (100 atoms): 251 to 577 s each on 16 vCPUs (Intel Xeon).", "levels of the glass in our DFT code, once with HSE06 and twice with dielectric-dependent PBE0, 6 runs (100 atoms): 369 to 763 s each on 16 vCPUs (Intel Xeon).", "melt and quench of the insulator on the channel with PET-MAD, 10 runs (284 atoms): 1,287 to 4,388 s each on 16 vCPUs (AMD EPYC).", "r²SCAN relaxation of the stack in our DFT code, 10 runs (374 atoms): 562 to 1,865 s each on 16 vCPUs (Intel Xeon)."]}